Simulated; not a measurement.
{"formula": "Zr2Pd3", "space_group": "I4/mmm", "property": "electric field gradients and quadrupole couplings", "method": {"name": "r²SCAN", "program": "our DFT code", "known_error": "In our tests on 74 crystals, 83 quadrupole couplings of various elements lay typically 10% from the measured ones, and within 25% four times in five, though small ones can be far off."}, "notes": ["The gradients are for atoms at rest. Vzz is the tensor's principal value of largest size. A coupling is the size of eQVzz/h, for the isotope's tabulated quadrupole moment Q (Stone, IAEA, INDC(NDS)-0833, 2021). A site's number counts its element's sites in the structure's order."], "caution": "Some of these results are doubtful; see the notes after them.", "values": {"sites": {"Zr": {"Vzz_1e21_V_per_m2": 1.56, "asymmetry": 0.0, "isotope": "91Zr", "quadrupole_coupling_size_MHz": 6.66, "highest_NQR_line_MHz": 2.0}, "Pd1": {"Vzz_1e21_V_per_m2": -5.52, "asymmetry": 0.0, "Vzz_axis": "along c (towards a neighbouring Pd)", "isotope": "105Pd", "quadrupole_coupling_size_MHz": 88.1, "highest_NQR_line_MHz": 26.4}, "Pd2": {"Vzz_1e21_V_per_m2": -6.11, "asymmetry": 0.0, "Vzz_axis": "along c (along its bonds to Pd and Zr)", "isotope": "105Pd", "quadrupole_coupling_size_MHz": 97.5, "highest_NQR_line_MHz": 29.2}}}, "structure": {"cell": {"a": 3.461, "c": 14.864}, "sites": [["Zr", "4e", 0, 0, 0.3896], ["Pd", "2a", 0, 0, 0], ["Pd", "4e", 0, 0, 0.1974]], "relaxed_in": "r²SCAN", "starting_structure": "a guess, made by putting other elements into another crystal's structure, and relaxing or resizing it with learned potentials"}, "ground_state": {"method": "r²SCAN", "program": "our DFT code", "energy_above_hull_meV_per_atom": 25, "magnetic_order": "none"}, "notes_on_the_results": {"notes": ["By Löwdin's projections, Pd1's d orbitals hold 9.22 electrons, and dxy + dx²−y² − (dxz + dyz)/2 − dz² is +0.03, with z along the axis of Vzz; Pd2's d orbitals hold 9.23 electrons, and dxy + dx²−y² − (dxz + dyz)/2 − dz² is +0.03, with z along the axis of Vzz. These counts move charge from anions to cations, so they compare only between sites with like neighbours, and to about 0.03 electron. A positive imbalance makes Vzz more positive, but uneven p orbitals, which aren't counted, often outweigh it.", "The gradient at Pd1 and Pd2 is what is left of large parts that cancel. In our repeats of gradients over 0.3 × 10²¹ V/m² that passed our other checks, our DFT code's and VASP's sizes differed by over a quarter at 3 of 36 sites of Pd and 12 of 55 of Pt.", "At Zr, a coarser mesh of k-points may change the gradient by up to a quarter, or by 0.04 × 10²¹ V/m² where it is small."]}, "run_times": {"this_property": ["Our DFT code, r²SCAN single point with electric field gradients, 2 runs (5 atoms): 16 s (1,944 k-points) and 31 s (4,608 k-points) on 4 vCPUs (AMD EPYC).", "Our DFT code, r²SCAN single point (5 atoms, 1,125 k-points): 13 s on 4 vCPUs (AMD EPYC).", "Together these used 4.0 vCPU-minutes."]}}